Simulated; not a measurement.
{"formula": "CaAg2In2", "space_group": "C2/m", "property": "electric field gradients and quadrupole couplings", "method": {"name": "r²SCAN", "program": "dft", "known_error": "In our tests on 74 crystals, 83 quadrupole couplings of various elements lay typically 10% from the measured ones, and within 25% four times in five, though small ones can be far off."}, "notes": ["The gradients are for atoms at rest. Vzz is the tensor's principal value of largest size. A coupling is the size of eQVzz/h, for the isotope's tabulated quadrupole moment Q (Stone, IAEA, INDC(NDS)-0833, 2021).", "Spin–orbit coupling is left out, which can move the gradients at and beside In. In our tests it moved some heavy elements' by next to nothing, and Bi's in Bi₂Se₃ by over half."], "caution": "Some of these results are doubtful; see the notes after them.", "structure": {"cell": {"a": 10.57, "b": 4.668, "c": 5.365, "beta": 113.07}, "sites": [["Ca", "2a", 0, 0, 0], ["Ag", "4i", 0.2703, 0, 0.8713], ["In", "4i", 0.3522, 0, 0.4406]], "relaxed_in": "r²SCAN", "starting_structure": "a calculated one from the Alexandria database"}, "values": {"sites": {"Ca": {"Vzz_1e21_V_per_m2": 2.51, "asymmetry": 0.79, "isotope": "43Ca", "quadrupole_coupling_size_MHz": 2.48, "highest_NQR_line_MHz": 0.496}, "Ag": {"Vzz_1e21_V_per_m2": 11.5, "asymmetry": 0.08}, "In": {"Vzz_1e21_V_per_m2": -10.7, "asymmetry": 0.01, "Vzz_axis": "towards a neighbouring Ag", "isotope": "115In", "quadrupole_coupling_size_MHz": 200, "highest_NQR_line_MHz": 33.4}}}, "ground_state": {"method": "r²SCAN", "program": "dft", "energy_above_hull_meV_per_atom": 71, "magnetic_order": "none"}, "notes_on_the_results": {"notes": ["By Löwdin's projections, In's p orbital along the axis of Vzz holds 0.97 electrons, and the two across it 0.76 each on average. These counts move charge from anions to cations, so they compare only between sites with like neighbours, and to about 0.03 electron. In our tests such counts followed large changes of a gradient, but not always those of about 10%.", "At Ca and Ag, a coarser mesh of k-points may change the gradient by up to a quarter, or by 0.04 × 10²¹ V/m² where it is small."]}, "run_times": {"this_property": ["r²SCAN single point with electric field gradients, 2 runs (5 atoms): 13 s (1,620 k-points) and 20 s (3,240 k-points) on 16 vCPUs (AMD EPYC).", "r²SCAN single point (5 atoms, 768 k-points): 27 s on 4 vCPUs (AMD EPYC).", "Together these used 11 vCPU-minutes."]}}